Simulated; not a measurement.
{"formula": "SrGaCmO4", "space_group": "I4mm", "property": "refractive index and optical absorption", "method": {"name": "r²SCAN by independent particles, moved to HSE06's gap, without excitons, local fields, phonons or spin–orbit coupling", "program": "dft", "known_error": "We have no test on magnets, and in our tests on 54 other crystals with direct gaps over 1.2 eV, it missed the refractive index measured below the gap by 3% on average."}, "notes": ["In a magnet one shift for all transitions is crude, and those within an ion's own shell, which colour many such crystals, are missing. If p, d or f levels of Cm form a band edge, spin–orbit coupling mixes them, which can brighten a weak or forbidden transition, though not one that parity forbids. r²SCAN misplaces the f levels of Cm, so the transitions from or to them are unreliable.", "Spin–orbit coupling, which is left out, narrows the band gap by an estimated 0.30 eV, and may move the onsets by as much.", "The onsets share the error of HSE06's gap. We have no test on such magnets, and in our tests on four magnetic dioxides of actinides HSE06 missed the measured gap by 0.3 eV on average.", "The remaining notes are on the crystal's structure and ground state.", "Nearly all the compounds of Cm from which the hull is built are copies of like elements' compounds, so a missing competing phase is likelier than usual.", "The gap in r²SCAN is typically 20 to 30% too narrow, by our tests.", "With spin–orbit coupling a gap in r²SCAN is usually too narrow, so it needn't be nearer the real one than the gap without.", "r²SCAN can choose the wrong magnetic order, or give one to a crystal that really has none."], "structure": {"cell": {"a": 3.818, "c": 12.386}, "sites": [["Sr", "2a", 0, 0, 0], ["Ga", "2a", 0, 0, 0.3615], ["Cm", "2a", 0, 0, 0.716], ["O", "2a", 0, 0, 0.1919], ["O", "2a", 0, 0, 0.5269], ["O", "4b", 0, 0.5, 0.3484]], "relaxed_in": "r²SCAN", "starting_structure": "a guess, made by putting other elements into another crystal's structure, with its cell estimated from like compounds, by learned potentials and a fit to DFT's volumes"}, "values": {"refractive_index_at_long_wavelengths": 2.01, "electronic_permittivity": 4.03, "refractive_index_at_589_nm": 2.04, "refractive_index_at_589_nm_by_polarisation": {"across c": 2.03, "along c": 2.06}, "birefringence_at_long_wavelengths": 0.029, "birefringence_at_589_nm": 0.028, "abbe_number": 42, "onset_of_direct_absorption_at_1_per_μm_eV": 5.24, "onset_above_band_gap_eV": 0.29, "onset_of_direct_absorption_at_10_per_μm_eV": 5.63, "direct_absorption_at_589_nm_per_μm": 0, "efficiency_of_an_ideal_solar_cell_0.5_μm_thick_by_direct_absorption_percent": 0.0}, "ground_state": {"method": "r²SCAN", "program": "dft", "energy_above_hull_meV_per_atom": 27, "magnetic_order": "antiferromagnetic"}, "notes_on_the_results": {"notes": ["Every transition is moved up by 1.29 eV, which makes the least direct gap 4.99 eV, as in HSE06. The band gap in HSE06 is 4.96 eV, and without phonons nothing is absorbed between the two.", "The transition across r²SCAN's least direct gap is weak: its Kane energy 2|p|²/m is 0.05 eV, as a mean over polarisations (0.08 across c and 0.00 along c). The first transition at that point whose mean Kane energy is 1 eV or more lies 1.76 eV higher.", "The polarisations' onsets lie close together: their spread, from where one reaches 1 per μm to where all do, is 0.03 eV.", "Up to 12 eV, the mean ε₂, smoothed by 0.1 eV, has peaks of 4.8 at 7.8 eV and 5.4 at 9.7 eV."]}, "run_times": {"this_property": ["HSE06 single point with band energies (14 atoms, 36 k-points, bands at 3 k-points, spin-polarised): 2.2 min on 16 vCPUs (Intel Xeon).", "r²SCAN single point with independent-particle optics, 2 runs (14 atoms, 200 k-points, spin-polarised): 31 s (1 k-point for the optics, 58 empty bands) and 6.1 min (75 empty bands, k·p interpolation between the k-points) on 16 vCPUs (Intel Xeon).", "Together these used 2.4 vCPU-hours."]}}